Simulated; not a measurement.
{"formula": "Ga2Se3", "space_group": "Cc", "property": "shifts of the vibrations at Γ with pressure", "method": {"name": "harmonic modes at Γ, from force constants by perturbation theory in r²SCAN, in cells with 2% less and more volume, with the shape and atoms relaxed", "program": "Our DFT code, with our own scripts for the modes and their slopes", "known_error": "In our tests on 14 insulators without moments, half of 62 measured slopes, all under 10 cm⁻¹ per GPa, were met within 0.4, and nine in ten within 1.1."}, "notes": ["A Grüneisen parameter is −d ln ν/d ln V, and a slope is that times the frequency over the bulk modulus, both at zero pressure and 0 K.", "In our tests, two codes' Grüneisen parameters differed by up to 0.15 for lines above 170 cm⁻¹, and mostly by up to 0.4 for those from 90 to 150, and none under 90 was compared. For a line near 90 cm⁻¹ that pressure softens fast, they were −5.9 and −4.4.", "Polar modes are taken at their transverse frequencies.", "The cell's angles change too, so the axes' changes needn't add up to the volume's.", "The remaining notes are on the crystal's structure and ground state.", "The gap in r²SCAN is typically 20 to 30% too narrow, by our tests."], "caution": "The crystal's structure or ground state is in some doubt; see the notes after the results.", "structure": {"cell": {"a": 6.727, "b": 11.829, "c": 6.696, "beta": 108.6}, "sites": [["Ga", "4a", 0, 0.085, 0], ["Ga", "4a", 0.032, 0.2514, 0.5036], ["Se", "4a", 0.1342, 0.4146, 0.3631], ["Se", "4a", 0.145, 0.2565, 0.8898], ["Se", "4a", 0.1617, 0.0782, 0.3849]], "relaxed_in": "r²SCAN", "starting_structure": "a measured one from the Crystallography Open Database"}, "values": {"highest_mode_slope_cm-1_per_GPa": 4.3, "highest_mode_gruneisen_parameter": 0.52, "least_gruneisen_parameter_of_modes_from_50_cm-1": 0.0, "modes": [{"frequency_cm-1": 56, "symmetry": "A″", "allowed_in": "Raman and infrared", "gruneisen_parameter": 0.1, "slope_cm-1_per_GPa": 0.2, "kinetic_energy_and_motion": "Se 62%, Ga 38%"}, {"frequency_cm-1": 57, "symmetry": "A′", "allowed_in": "Raman and infrared", "gruneisen_parameter": 0.5, "slope_cm-1_per_GPa": 0.8, "kinetic_energy_and_motion": "Se 69%, Ga 31%"}, {"frequency_cm-1": 66, "symmetry": "A″", "allowed_in": "Raman and infrared", "gruneisen_parameter": 0.7, "slope_cm-1_per_GPa": 1.4, "kinetic_energy_and_motion": "Se 84%, Ga 16%"}, {"frequency_cm-1": 80, "symmetry": "A′", "allowed_in": "Raman and infrared", "gruneisen_parameter": 0.5, "slope_cm-1_per_GPa": 1.2, "kinetic_energy_and_motion": "Se 73%, Ga 27%"}, {"frequency_cm-1": 87, "symmetry": "A′", "allowed_in": "Raman and infrared", "gruneisen_parameter": 0.0, "slope_cm-1_per_GPa": 0.1, "kinetic_energy_and_motion": "Se 52%, Ga 48%"}, {"frequency_cm-1": 94, "symmetry": "A″", "allowed_in": "Raman and infrared", "gruneisen_parameter": 0.2, "slope_cm-1_per_GPa": 0.5, "kinetic_energy_and_motion": "Se 57%, Ga 43%"}, {"frequency_cm-1": 103, "symmetry": "A″", "allowed_in": "Raman and infrared", "gruneisen_parameter": 0.8, "slope_cm-1_per_GPa": 2.4, "kinetic_energy_and_motion": "Se 72%, Ga 28%"}, {"frequency_cm-1": 104, "symmetry": "A′", "allowed_in": "Raman and infrared", "gruneisen_parameter": 0.3, "slope_cm-1_per_GPa": 1.1, "kinetic_energy_and_motion": "Se 61%, Ga 39%"}, {"frequency_cm-1": 115, "symmetry": "A″", "allowed_in": "Raman and infrared", "gruneisen_parameter": 0.4, "slope_cm-1_per_GPa": 1.4, "kinetic_energy_and_motion": "Ga 50%, Se 50%"}, {"frequency_cm-1": 118, "symmetry": "A′", "allowed_in": "Raman and infrared", "gruneisen_parameter": 0.4, "slope_cm-1_per_GPa": 1.5, "kinetic_energy_and_motion": "Se 52%, Ga 48%"}, {"frequency_cm-1": 125, "symmetry": "A″", "allowed_in": "Raman and infrared", "gruneisen_parameter": 0.6, "slope_cm-1_per_GPa": 2.3, "kinetic_energy_and_motion": "Se 67%, Ga 33%"}, {"frequency_cm-1": 149, "symmetry": "A′", "allowed_in": "Raman and infrared", "gruneisen_parameter": 1.1, "slope_cm-1_per_GPa": 4.9, "kinetic_energy_and_motion": "Se 87%"}, {"frequency_cm-1": 188, "symmetry": "A″", "allowed_in": "Raman and infrared", "gruneisen_parameter": 0.64, "slope_cm-1_per_GPa": 3.5, "kinetic_energy_and_motion": "Se 88%"}, {"frequency_cm-1": 192, "symmetry": "A′", "allowed_in": "Raman and infrared", "gruneisen_parameter": 0.6, "slope_cm-1_per_GPa": 3.4, "kinetic_energy_and_motion": "Se 90%"}, {"frequency_cm-1": 193, "symmetry": "A″", "allowed_in": "Raman and infrared", "gruneisen_parameter": 0.62, "slope_cm-1_per_GPa": 3.5, "kinetic_energy_and_motion": "Se 86%"}, {"frequency_cm-1": 211, "symmetry": "A′", "allowed_in": "Raman and infrared", "gruneisen_parameter": 0.79, "slope_cm-1_per_GPa": 4.9, "kinetic_energy_and_motion": "Se 57%, Ga 43%; stretches Ga–Se"}, {"frequency_cm-1": 213, "symmetry": "A′", "allowed_in": "Raman and infrared", "gruneisen_parameter": 0.92, "slope_cm-1_per_GPa": 5.8, "kinetic_energy_and_motion": "Se 53%, Ga 47%; stretches Ga–Se"}, {"frequency_cm-1": 214, "symmetry": "A″", "allowed_in": "Raman and infrared", "gruneisen_parameter": 0.9, "slope_cm-1_per_GPa": 5.7, "kinetic_energy_and_motion": "Se 56%, Ga 44%; stretches Ga–Se"}, {"frequency_cm-1": 219, "symmetry": "A″", "allowed_in": "Raman and infrared", "gruneisen_parameter": 1.0, "slope_cm-1_per_GPa": 6.4, "kinetic_energy_and_motion": "Se 50%, Ga 50%; stretches Ga–Se"}, {"frequency_cm-1": 220, "symmetry": "A′", "allowed_in": "Raman and infrared", "gruneisen_parameter": 0.9, "slope_cm-1_per_GPa": 5.8, "kinetic_energy_and_motion": "Se 55%, Ga 45%; stretches Ga–Se"}, {"frequency_cm-1": 226, "symmetry": "A″", "allowed_in": "Raman and infrared", "gruneisen_parameter": 0.8, "slope_cm-1_per_GPa": 5.3, "kinetic_energy_and_motion": "Ga 68%, Se 32%; stretches Ga–Se"}, {"frequency_cm-1": 228, "symmetry": "A″", "allowed_in": "Raman and infrared", "gruneisen_parameter": 0.79, "slope_cm-1_per_GPa": 5.3, "kinetic_energy_and_motion": "Ga 53%, Se 47%; stretches Ga–Se"}, {"frequency_cm-1": 235, "symmetry": "A′", "allowed_in": "Raman and infrared", "gruneisen_parameter": 0.76, "slope_cm-1_per_GPa": 5.3, "kinetic_energy_and_motion": "Ga 57%, Se 43%; stretches Ga–Se"}, {"frequency_cm-1": 268, "symmetry": "A″", "allowed_in": "Raman and infrared", "gruneisen_parameter": 0.49, "slope_cm-1_per_GPa": 3.9, "kinetic_energy_and_motion": "Ga 52%, Se 48%; stretches Ga–Se"}, {"frequency_cm-1": 269, "symmetry": "A′", "allowed_in": "Raman and infrared", "gruneisen_parameter": 0.49, "slope_cm-1_per_GPa": 3.9, "kinetic_energy_and_motion": "Ga 53%, Se 47%; stretches Ga–Se"}, {"frequency_cm-1": 280, "symmetry": "A″", "allowed_in": "Raman and infrared", "gruneisen_parameter": 0.54, "slope_cm-1_per_GPa": 4.4, "kinetic_energy_and_motion": "Ga 61%, Se 39%; stretches Ga–Se"}, {"frequency_cm-1": 283, "symmetry": "A′", "allowed_in": "Raman and infrared", "gruneisen_parameter": 0.52, "slope_cm-1_per_GPa": 4.3, "kinetic_energy_and_motion": "Ga 65%, Se 35%; stretches Ga–Se"}], "bulk_modulus_GPa": 34, "percent_change_of_axes_for_1_percent_of_volume": {"a": 0.3, "b": 0.44, "c": 0.23}}, "measured": ["Measured: bulk modulus 51 GPa (powder, high-pressure X-ray diffraction)."], "ground_state": {"method": "r²SCAN", "program": "our DFT code", "energy_above_hull_meV_per_atom": 0, "magnetic_order": "none"}, "notes_on_the_results": {"notes": ["A separate calculation of its harmonic spectrum, by frozen waves, found no imaginary mode at its own wavevectors.", "The remaining notes are on the crystal's structure and ground state.", "Only estimates put some other structures of this formula higher, so one may still be lower. They rest partly on a stored DFT result in VASP's r²SCAN, shifted by a fit to the scale of our DFT code's r²SCAN, and partly on a structure that a learned potential relaxed, and DFT didn't."]}, "run_times": {"this_property": ["Our DFT code, r²SCAN relaxation in a fixed cell, 7 runs (10 atoms, 180 k-points): from 16 s (1 step) to 34 s (5 steps) on 16 vCPUs (AMD EPYC), summing to 2.9 min.", "Our DFT code, r²SCAN DFPT Γ-point phonons with their ground state, 3 runs (10 atoms, 4×4×4 k-mesh): 31 to 34 s each on 16 vCPUs (AMD EPYC), summing to 97 s.", "Together these used 73 vCPU-minutes."]}}